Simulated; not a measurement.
{"formula": "TlTaS3", "space_group": "Pnma", "property": "point defect", "of": {"defect": "interstitial H"}, "method": {"name": "r²SCAN supercell at one k-point, searched from several starting structures in PBEsol, corrected for its size, and set against HSE06's band edges", "program": "VASP 6.6.1, with our DFT code for the band edges and the permittivity, and pydefect 0.10.1 for the correction", "known_error": "Hydrogen's levels were 0.07 eV from measured ones on average in eight semiconductors; formation energies were 0.5 eV off for Schottky and Frenkel pairs, nearly all in halides, and a like calculation of neutral oxygen vacancies was 0.8 eV off."}, "notes": ["Charges from +1 to −1 were calculated, in a supercell of 60 atoms whose images lie 10.0 Å apart. There, at one mean-value k-point, away from Γ, VASP relaxed eleven defect structures with PBEsol, and then, with r²SCAN, the best at each charge that the defect held. A relaxation stops, often at its first step in the second functional, once it is predicted to gain under 4 meV more in the first or 8 meV in the second, and that gain is counted. One that runs out of steps may have up to 50 meV left. The size correction (after Kumagai and Oba) uses a static permittivity of 20 to over 200 by axis.", "Only its likeliest places were calculated, so a lower one may have been missed. Only the nearest neighbours are listed, so longer bonds may be left out."], "caution": "The crystal's structure or ground state is in some doubt; see the notes after the results.", "values": {"host_band_gap_eV": 1.09, "stable_charges": [1, 0], "transition_levels": [{"charges": "+1/0", "above_valence_band_eV": 1.09, "below_conduction_band_eV": 0.0, "kind": "shallow donor"}], "formation_energy_with_fermi_level_at_valence_band_top_eV": {"+1": -0.11, "0": 0.98, "-1": 2.62}, "formation_energy_with_fermi_level_in_mid_gap_eV": 0.44, "growth_for_these_energies": {"favours_the_defect": "most", "chemical_potentials_from_elements_at_0_K_eV": {"H": -0.71}, "in_equilibrium_with": ["H₂ gas at 1000 K and 1 bar"]}}, "structure": {"cell": {"a": 9.34, "b": 3.519, "c": 14.456}, "sites": [["Tl", "4c", 0.0253, 0.25, 0.1726], ["Ta", "4c", 0.3389, 0.25, 0.9305], ["S", "4c", 0.2461, 0.25, 0.7875], ["S", "4c", 0.3082, 0.25, 0.5], ["S", "4c", 0.479, 0.25, 0.0982]], "relaxed_in": "r²SCAN", "starting_structure": "a measured one from the Crystallography Open Database"}, "ground_state": {"method": "r²SCAN", "program": "our DFT code", "energy_above_hull_meV_per_atom": 0, "magnetic_order": "none"}, "notes_on_the_results": {"notes": ["Aligned by the mean electrostatic potential, HSE06's valence-band top lies 0.21 eV below r²SCAN's, and its conduction-band bottom 0.16 eV above r²SCAN's, whose gap is 0.73 eV with the supercell's settings. These values leave out spin–orbit coupling, which hardly changes the ground state's gap. Unless it is said below, a deep level stays put while those edges move, so its depth changes by that edge's shift.", "The level (+1/0) is shallow: no deeper state of its electron was found by a search that began in PBEsol, and a hydrogen-like model with a calculated band mass of 0.73 free-electron masses binds it by under 0.01 eV. No negative state was found to be stable in the gap (though the crossing (+1/−1) lies only 0.27 eV inside the conduction band).", "At a charge of +1, it has 1 S at 1.39 Å.", "At a charge of −1 it or the atoms near it can rearrange, but the best such structure that was found misses being stable by 0.55 eV where it comes nearest: it has 2 Ta at 1.78 to 1.82 Å.", "H₂ is taken as no richer than at 1000 K and 1 bar, and all else is at 0 K. Steam and hydrogen's other gaseous compounds are counted only as solids at 0 K, so in a crystal that hydrogen reduces easily the true formation energy is higher. With the Fermi level less than 0.11 eV above the valence-band top its energy is below zero, so it would form until it had pushed the Fermi level back.", "The remaining notes are on the crystal's structure and ground state.", "Without spin–orbit coupling, a narrow gap in r²SCAN of a compound of Sb, Te, Hg or Tl can be too wide as well as too narrow."]}, "run_times": {"this_property": ["Our DFT code, r²SCAN single point (20 atoms, 20 k-points): 9 s on 4 vCPUs (AMD EPYC).", "Our DFT code, r²SCAN single point (20 atoms, 84 k-points): 19 s on 4 vCPUs (AMD EPYC).", "Our DFT code, HSE06 single point with band energies (20 atoms, 32 k-points, bands at 3 k-points): 2.1 min on 32 vCPUs (AMD EPYC).", "Our DFT code, HSE06 single point (20 atoms, 32 k-points): 93 s on 32 vCPUs (AMD EPYC).", "Our DFT code, r²SCAN single point with band energies (20 atoms, 48 k-points, bands at 4 k-points): 17 s on 4 vCPUs (AMD EPYC).", "Our DFT code, r²SCAN DFPT Γ-point phonons, permittivity and Born charges with their ground state (20 atoms, 84 k-points, 384-point k-mesh for the density and further k-points of its own for the field's response): 4.6 min on 16 vCPUs (AMD EPYC).", "Our DFT code, r²SCAN DFPT Γ-point phonons with their ground state (20 atoms, 330 k-points): 4.2 min on 16 vCPUs (AMD EPYC).", "pydefect, finite-size charge corrections, 13 runs: 3 to 4 s each on 4 vCPUs (AMD EPYC), summing to 50 s.", "Its runs, timed or not, include those on the perfect crystal, and any on an element, but not those behind its hull of competing phases."]}}